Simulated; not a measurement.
{"formula": "Sr2TiMoO6", "space_group": "C2/m", "property": "a calculation that gave no result", "of": {"calculation": "magnetocrystalline anisotropy", "settings": {"functional": "r2SCAN", "self-consistent": false}}, "method": {"name": "magnetocrystalline anisotropy, for the crystal as relaxed in r²SCAN+U (U = 1.4 eV on Ti and 2.7 eV on Mo)", "program": "dft"}, "notes": ["The remaining notes are on the crystal's structure and ground state.", "The crystal's structure is within 0.1 Å of space group I4/m.", "The gap in r²SCAN+U may be too narrow, but a U on Mo or W can also open a gap in a crystal that is really a metal.", "r²SCAN+U can choose the wrong magnetic order, or give one to a crystal that really has none.", "With a U, an order of the d orbitals can distort a crystal far more than it really does."], "caution": "The crystal's structure or ground state is in some doubt; see the notes after the results.", "structure": {"cell": {"a": 7.855, "b": 7.92, "c": 5.582, "beta": 134.39}, "sites": [["Sr", "4g", 0, 0.2508, 0], ["Ti", "2c", 0, 0, 0.5], ["Mo", "2d", 0, 0.5, 0.5], ["O", "4h", 0, 0.2482, 0.5], ["O", "4i", 0.2149, 0, 0.4334], ["O", "4i", 0.2739, 0, 0.9834]], "relaxed_in": "r²SCAN+U (U = 1.4 eV on Ti and 2.7 eV on Mo)", "starting_structure": "a calculated one from the Materials Project"}, "ground_state": {"method": "r²SCAN+U", "program": "dft", "energy_above_hull_meV_per_atom": 8, "magnetic_order": "antiferromagnetic"}, "notes_on_the_results": {"notes": ["The anisotropy is not settled, since r²SCAN loses the gap that the crystal has in its ground state; and since the spins' response to spin–orbit coupling could not be solved in second variation. The finest k-mesh has 196 points, with a smearing of 0.1 eV.", "The remaining notes are on the crystal's structure and ground state.", "The crystal's relaxation began in space group I4/m with 10 atoms in the primitive cell, and didn't keep that symmetry."]}, "run_times": {"this_calculation": ["r²SCAN single point with force-theorem magnetic anisotropy, stopped by an error (20 atoms, 75 k-points, spin-polarised): 48 s on 16 vCPUs (AMD EPYC).", "r²SCAN single point, 2 runs (20 atoms, spin-polarised): 24 s (75 k-points) and 41 s (196 k-points) on 16 vCPUs (AMD EPYC).", "pymatgen, Ewald sums of magnetic dipoles: 1 s on 4 vCPUs (AMD EPYC).", "Together these used 30 vCPU-minutes."]}}